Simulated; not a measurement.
{"material": "amorphous SiO₂/largely crystalline HfO₂ with an oxide layer of 75% Ho and 25% Ba", "family": "dipole layers between amorphous silica and largely crystalline hafnia", "design": {"dopant": "Ba", "codopant": "Ho", "share": 75}, "added_cations_1e14_per_cm2": {"Ba": 1.81, "Ho": 5.44}, "method": "Learned potentials made this structure. NEP89 quenched the two films, and PET-MAD relaxed them, and then, with every mass set to 25 u, melted the middle of the stack at 5000 K, held it at 3200 K for 4.5 ps, cooled it to 1400 K in 9 ps and then to 100 K, and relaxed it. r²SCAN in our DFT code at 500 eV (PAW, Γ point, dipole correction) then relaxed it for up to 12 steps, towards 0.12 eV/Å. Atoms tagged 0 stayed where the potentials put them, and those tagged 2 moved as one body. The undoped stacks' and crystalline oxides' values were calculated beforehand in our DFT code, with the same PAW files. A threshold shift is the vacuum step of a blank, which is the same stack with a layer of HfO₂, less this stack's. The learned potential is poor for open 4f shells, so it melted Y in place of Ho, and only the DFT relaxation tells the two apart. There Ho is trivalent, with its 4f electrons held in the core, so their levels are left out of the gap.", "check_against_measurements": "This method missed its check: for six elements, differences between mean shifts were 0.32 V off, where 0.25 was allowed and predicting no change gives 0.44. That supports a large change's direction, and not its size. The other quantities are unchecked. No measured shift was compared for Ba. No measured shift was compared for Ho.", "limits": "There is no silicon channel, gate metal or fixed charge, and the layer was put at the interface by hand. The potentials have no explicit long-range electrostatics. PET-MAD's energies favour large dipoles more than r²SCAN's do, so it probably exaggerates differences between layers. The slab's free faces can set its gap. The melt's height is fixed by an assumed volume for each oxide, which the added thickness mostly repeats.", "note": "This is one small glass. Its step scatters from glass to glass by 0.6 to 1.2 V, depending on the layer, so only the mean of many is a prediction. A state's shares are as our DFT code divides it among the atoms, and another division would give other shares.", "caution": "Some of these results are doubtful; see the notes after them.", "zero_of_the_shifts": "The blank only adds HfO₂ to HfO₂, which should shift nothing, yet its vacuum step lies 0.26 ± 0.05 V from that of the stack with no layer, for an unknown cause. So the zero of these shifts is unsure by about that much, and those from the blank were mostly more negative than the measured ones.", "threshold_shift_of_all_cells_V": {"mean": -0.553, "standard_error": 0.078, "cells": 128, "mean_from_the_stack_with_no_layer": -0.289}, "r2SCAN": {"vacuum_step_hafnia_less_silica_eV": -1.431, "slab_gap_eV": 3.902, "highest_filled_state_shares": {"Si": 0.0, "O": 0.92, "Hf": 0.0, "Ho": 0.03, "Ba": 0.05}, "lowest_empty_state_shares": {"Si": 0.0, "O": 0.4, "Hf": 0.6, "Ho": 0.0, "Ba": 0.0}, "threshold_shift_V": -0.501, "largest_force_left_eV_per_angstrom": 0.115, "dopants": {"Ba": {"effective_coordination_number": 5.09, "oxygen_bond_angstrom": 2.728, "share_of_its_oxygens_on_Si": 0.73, "share_of_its_oxygens_on_Hf": 0.18}, "Ho": {"effective_coordination_number": 5.16, "oxygen_bond_angstrom": 2.227, "share_of_its_oxygens_on_Si": 0.5, "share_of_its_oxygens_on_Hf": 0.57}}, "Si_O_Si_bridges": 42, "oxygens_on_one_Si": 12, "O_O_bonds": 0}, "structure_from_the_learned_potentials": {"cell_angstrom": [10.5, 10.5, 29.0], "elements": "Si O O O O Si Si O O O Si O Si O O Si Si O Si Si O O O O O O O Si O O Si O O O O O O O Si O Si Si O O Si O Si O O O O Si O O O O Si O O O Si O O Si O O Si O O Si Si Si O Hf Hf O O O O O O O O Hf O Hf O O O O O Hf O Hf O Hf O O O O O Hf Hf O O Hf Hf O O O O O Hf Hf O O O O Hf Hf O O O O Hf Hf O O O O Hf Hf O O Hf Hf O Hf Hf O O O Hf O O Ho Ho Ba Ho Ho O O Ba O O Ho O O O O O Ho O", "tags": "0000010110110111001010101011001011000011011001010110110111100001101001002212221211111122212121211221211122121112221111221221121112222221122122111111111111111111111", "positions_angstrom": [[2.89, 8.423, 5.644], [7.888, 6.806, 5.992], [8.286, 2.009, 6.97], [9.665, 8.575, 5.496], [4.387, 8.602, 5.068], [9.218, 3.301, 11.103], [6.776, 9.222, 8.525], [4.184, 3.448, 9.635], [3.152, 5.018, 13.362], [8.072, 8.752, 7.661], [9.531, 9.864, 11.961], [10.132, 7.17, 9.989], [1.938, 3.24, 6.711], [7.293, 0.141, 9.151], [10.018, 6.587, 14.538], [9.068, 5.979, 9.761], [1.843, 8.073, 8.185], [3.144, 2.26, 6.231], [7.123, 7.811, 11.185], [1.388, 6.0, 6.185], [5.995, 1.949, 10.444], [4.971, 0.527, 5.478], [0.396, 8.64, 12.089], [1.742, 9.541, 5.286], [9.694, 4.693, 10.457], [8.966, 5.626, 8.18], [7.699, 6.363, 10.6], [9.737, 7.52, 15.82], [0.643, 9.047, 7.643], [0.4, 2.81, 6.406], [0.426, 1.27, 9.996], [2.182, 4.626, 5.948], [8.009, 0.587, 11.742], [0.17, 8.854, 15.525], [7.006, 9.18, 5.233], [5.868, 2.868, 5.923], [1.496, 6.551, 7.717], [10.315, 5.756, 5.888], [0.878, 7.619, 10.905], [6.371, 8.368, 9.828], [8.16, 8.385, 6.067], [7.465, 1.198, 10.348], [8.314, 3.484, 12.407], [10.125, 0.452, 6.016], [8.85, 5.644, 6.556], [2.064, 1.578, 9.94], [0.329, 9.528, 6.106], [1.969, 8.16, 9.798], [4.987, 1.571, 7.982], [0.049, 2.383, 11.122], [1.562, 6.484, 11.871], [9.874, 1.693, 6.988], [10.287, 10.409, 10.584], [8.377, 2.474, 9.947], [2.157, 7.042, 5.208], [5.702, 9.229, 14.494], [5.074, 7.922, 13.758], [2.21, 4.12, 10.957], [8.39, 8.664, 11.712], [5.635, 9.435, 7.398], [4.702, 1.822, 6.389], [6.578, 3.609, 8.284], [3.113, 8.473, 7.261], [1.889, 4.892, 12.354], [9.867, 0.079, 13.392], [1.97, 3.516, 8.295], [2.576, 3.138, 9.743], [10.328, 1.296, 8.472], [8.047, 4.34, 6.092], [5.473, 2.66, 9.071], [7.188, 3.207, 6.814], [5.518, 9.542, 5.785], [3.479, 2.095, 22.104], [10.478, 0.624, 23.497], [1.71, 7.346, 17.898], [6.974, 2.094, 22.109], [5.223, 4.582, 23.874], [5.229, 7.023, 23.925], [5.205, 8.659, 20.306], [5.23, 9.831, 23.87], [1.899, 3.954, 16.058], [5.163, 5.892, 20.158], [8.595, 8.662, 20.147], [3.388, 9.89, 19.821], [4.954, 0.95, 16.733], [0.053, 4.637, 19.789], [10.475, 4.622, 21.917], [10.473, 7.346, 22.112], [10.483, 9.873, 21.913], [8.876, 0.701, 20.046], [1.731, 9.828, 23.868], [5.176, 7.265, 18.755], [3.476, 4.623, 21.918], [3.523, 4.581, 19.66], [10.476, 2.097, 22.111], [6.995, 4.748, 19.763], [1.718, 8.774, 20.335], [3.476, 7.343, 22.114], [8.724, 4.582, 23.873], [6.884, 6.204, 18.296], [6.981, 7.342, 22.106], [10.196, 0.466, 15.481], [8.598, 7.453, 18.432], [8.935, 5.892, 19.689], [1.73, 1.77, 23.92], [3.479, 0.624, 23.495], [5.386, 2.051, 18.31], [8.722, 7.026, 23.932], [8.3, 8.013, 16.387], [7.173, 0.806, 18.199], [8.715, 3.41, 20.263], [3.482, 9.868, 21.914], [6.977, 5.876, 23.501], [8.725, 3.212, 22.399], [5.274, 3.418, 20.198], [6.736, 8.7, 18.307], [3.443, 8.521, 18.289], [10.31, 3.464, 18.174], [6.975, 0.626, 23.5], [8.726, 8.462, 22.397], [5.076, 0.63, 19.705], [1.724, 4.578, 23.873], [8.73, 9.835, 23.865], [1.588, 5.889, 19.252], [8.76, 2.097, 18.584], [1.726, 8.459, 22.397], [0.062, 8.557, 18.386], [1.878, 0.617, 19.258], [3.651, 3.151, 18.194], [5.224, 1.775, 23.927], [5.225, 3.214, 22.399], [5.229, 8.46, 22.398], [1.72, 7.021, 23.926], [6.977, 9.872, 21.916], [10.472, 5.874, 23.502], [6.999, 10.058, 19.828], [1.777, 3.533, 20.268], [1.727, 3.212, 22.397], [3.473, 5.874, 23.504], [10.184, 6.534, 17.115], [8.724, 1.775, 23.926], [6.978, 4.62, 21.918], [0.122, 10.077, 19.666], [7.044, 3.349, 18.245], [5.138, 6.546, 14.63], [0.02, 4.386, 15.14], [7.887, 1.76, 13.75], [5.732, 4.52, 12.483], [3.549, 5.334, 15.684], [6.623, 9.837, 16.352], [0.628, 4.337, 13.128], [1.616, 0.978, 15.73], [3.938, 0.87, 14.379], [2.172, 6.967, 15.973], [8.143, 0.355, 15.47], [1.658, 2.238, 17.503], [9.608, 2.439, 15.148], [6.001, 7.559, 12.34], [3.527, 8.364, 13.438], [5.874, 2.474, 13.868], [10.13, 0.805, 17.712], [1.507, 7.803, 13.941], [3.834, 5.913, 17.94]]}, "structure_after_r2SCAN": {"cell_angstrom": [10.5, 10.5, 29.0], "elements": "Si O O O O Si Si O O O Si O Si O O Si Si O Si Si O O O O O O O Si O O Si O O O O O O O Si O Si Si O O Si O Si O O O O Si O O O O Si O O O Si O O Si O O Si O O Si Si Si O Hf Hf O O O O O O O O Hf O Hf O O O O O Hf O Hf O Hf O O O O O Hf Hf O O Hf Hf O O O O O Hf Hf O O O O Hf Hf O O O O Hf Hf O O O O Hf Hf O O Hf Hf O Hf Hf O O O Hf O O Ho Ho Ba Ho Ho O O Ba O O Ho O O O O O Ho O", "tags": "0000010110110111001010101011001011000011011001010110110111100001101001002212221211111122212121211221211122121112221111221221121112222221122122111111111111111111111", "positions_angstrom": [[2.89, 8.423, 5.644], [7.888, 6.806, 5.992], [8.286, 2.009, 6.97], [9.665, 8.575, 5.496], [4.387, 8.602, 5.068], [9.305, 3.221, 11.108], [6.776, 9.222, 8.525], [4.198, 3.408, 9.615], [3.198, 4.986, 13.221], [8.072, 8.752, 7.661], [9.609, 9.714, 11.845], [10.172, 7.104, 9.929], [1.938, 3.24, 6.711], [7.272, 0.14, 9.139], [10.169, 6.317, 14.192], [9.136, 5.887, 9.748], [1.843, 8.073, 8.185], [3.144, 2.26, 6.231], [7.175, 7.693, 11.097], [1.388, 6.0, 6.185], [6.027, 1.947, 10.441], [4.971, 0.527, 5.478], [0.451, 8.518, 12.035], [1.742, 9.541, 5.286], [9.784, 4.607, 10.438], [8.966, 5.626, 8.18], [7.753, 6.25, 10.548], [9.855, 7.238, 15.458], [0.643, 9.047, 7.643], [0.4, 2.81, 6.406], [0.468, 1.171, 9.955], [2.182, 4.626, 5.948], [8.026, 0.513, 11.699], [0.291, 8.58, 15.216], [7.006, 9.18, 5.233], [5.868, 2.868, 5.923], [1.496, 6.551, 7.717], [10.315, 5.756, 5.888], [0.92, 7.512, 10.845], [6.404, 8.303, 9.786], [8.16, 8.385, 6.067], [7.491, 1.179, 10.34], [8.424, 3.395, 12.424], [10.125, 0.452, 6.016], [8.85, 5.644, 6.556], [2.109, 1.475, 9.865], [0.329, 9.528, 6.106], [2.014, 8.12, 9.79], [4.987, 1.571, 7.982], [0.09, 2.24, 11.111], [1.562, 6.32, 11.756], [9.874, 1.693, 6.988], [10.338, 10.276, 10.472], [8.409, 2.452, 9.952], [2.157, 7.042, 5.208], [5.833, 9.076, 14.166], [5.143, 7.744, 13.574], [2.215, 3.965, 10.915], [8.419, 8.568, 11.637], [5.635, 9.435, 7.398], [4.702, 1.822, 6.389], [6.578, 3.609, 8.284], [3.113, 8.473, 7.261], [1.906, 4.743, 12.28], [9.952, -0.002, 13.209], [1.97, 3.516, 8.295], [2.606, 3.043, 9.69], [10.328, 1.296, 8.472], [8.047, 4.34, 6.092], [5.498, 2.646, 9.066], [7.188, 3.207, 6.814], [5.518, 9.542, 5.785], [3.647, 1.628, 21.649], [10.646, 0.158, 23.042], [1.86, 7.044, 17.661], [7.142, 1.628, 21.653], [5.392, 4.115, 23.419], [5.398, 6.556, 23.47], [5.362, 8.224, 19.878], [5.398, 9.365, 23.415], [2.034, 3.663, 15.822], [5.353, 5.464, 19.74], [8.746, 8.232, 19.738], [3.58, 9.494, 19.38], [5.088, 0.508, 16.386], [0.201, 4.241, 19.362], [10.644, 4.156, 21.462], [10.641, 6.879, 21.656], [10.652, 9.407, 21.458], [9.03, 0.294, 19.622], [1.899, 9.362, 23.413], [5.344, 6.855, 18.34], [3.644, 4.156, 21.463], [3.688, 4.162, 19.245], [10.644, 1.63, 21.656], [7.158, 4.332, 19.313], [1.907, 8.294, 19.83], [3.645, 6.877, 21.659], [8.892, 4.115, 23.417], [7.035, 5.794, 17.854], [7.149, 6.875, 21.65], [10.359, 0.209, 15.215], [8.721, 7.048, 18.03], [9.065, 5.468, 19.272], [1.899, 1.304, 23.465], [3.647, 0.158, 23.04], [5.556, 1.647, 17.902], [8.891, 6.56, 23.476], [8.409, 7.704, 15.996], [7.324, 0.426, 17.821], [8.875, 2.969, 19.811], [3.651, 9.402, 21.458], [7.145, 5.409, 23.046], [8.893, 2.745, 21.944], [5.448, 2.981, 19.763], [6.889, 8.304, 17.912], [3.646, 8.148, 17.848], [10.451, 3.121, 17.722], [7.144, 0.16, 23.044], [8.894, 7.995, 21.941], [5.248, 0.216, 19.305], [1.892, 4.112, 23.418], [8.899, 9.368, 23.409], [1.717, 5.502, 18.904], [8.915, 1.709, 18.133], [1.894, 7.993, 21.941], [0.169, 8.196, 17.979], [2.065, 0.221, 18.893], [3.84, 2.767, 17.767], [5.392, 1.308, 23.472], [5.394, 2.747, 21.944], [5.398, 7.993, 21.942], [1.888, 6.554, 23.471], [7.145, 9.405, 21.461], [10.64, 5.408, 23.047], [7.17, 9.656, 19.415], [1.93, 3.088, 19.79], [1.896, 2.746, 21.942], [3.642, 5.407, 23.049], [10.249, 6.164, 16.726], [8.893, 1.308, 23.471], [7.146, 4.153, 21.462], [0.285, 9.712, 19.246], [7.202, 2.968, 17.778], [5.211, 6.416, 14.508], [0.106, 4.178, 15.106], [7.978, 1.639, 13.706], [5.893, 4.419, 12.388], [3.655, 5.026, 15.43], [6.784, 9.485, 16.015], [0.728, 4.093, 13.089], [1.791, 0.689, 15.417], [4.056, 0.63, 14.039], [2.273, 6.644, 15.731], [8.298, 0.115, 15.284], [1.829, 1.916, 17.184], [9.732, 2.21, 15.082], [6.044, 7.328, 12.195], [3.622, 8.216, 13.227], [5.989, 2.391, 13.826], [10.367, 0.433, 17.41], [1.681, 7.515, 13.778], [3.949, 5.528, 17.615]]}, "notes_on_the_results": {"known_limit": "Where our DFT code holds a lanthanide's 4f shell in the core, it uses pslibrary's PAW files with an added f projector. That projector was set by agreement with VASP, so a repeat in VASP isn't wholly independent. "}, "run_times": ["melt and quench of 2 cells with the learned potential PET-MAD, 64 runs (163 atoms): 2,783 to 5,676 s each on 4 vCPUs (AMD EPYC, Intel Xeon).", "r²SCAN relaxation in our DFT code, 128 runs (163 atoms): 131 to 1,271 s each on 16 vCPUs (AMD EPYC, Intel Xeon).", "HSE06 single point in our DFT code, 4 runs (163 atoms): 660 to 1,453 s each on 16 vCPUs (Intel Xeon)."]}